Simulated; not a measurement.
{"formula": "W3MoTe8", "space_group": "P-6m2", "property": "effective masses", "method": {"name": "r²SCAN+rVV10 without spin–orbit coupling or phonons, as the bare bands' conductivity masses, averaged over each edge's carriers at 300 K", "program": "The DFT code and BoltzTraP2 26.3.1", "known_error": "In our tests against HSE06 with spin–orbit coupling, r²SCAN's mean masses were 8% off for the electrons of 12 semiconductors and 13% off for the holes of nine, which were mostly too light."}, "notes": ["A carrier's mass is the harmonic mean over directions.", "The distance to the next band is the least at one k-point, among the states within 0.1 eV of the edge.", "Spin–orbit coupling on its heavy atoms can change the masses markedly.", "Coordinates of k are in the reciprocal axes of the conventional cell.", "The remaining notes are on the crystal's structure and ground state.", "Without spin–orbit coupling, a narrow gap in r²SCAN+rVV10 of a compound of Sb, Te, Hg or Tl can be too wide as well as too narrow.", "With spin–orbit coupling a gap in r²SCAN+rVV10 is usually too narrow, so it needn't be nearer the real one than the gap without."], "values": {"electron_mass_mₑ": 0.67, "electron_masses_by_direction_mₑ": {"in the ab plane": 0.54, "along c": 1.3}, "electron_density_of_states_mass_mₑ": 2.2, "effective_density_of_conduction_states_at_300_K_per_cm3": 8.1e+19, "conduction_bottom_at": "near k = (0.2, 0.2, 0)", "distance_to_the_next_conduction_band_eV": 0.11, "hole_mass_mₑ": 0.9, "hole_masses_by_direction_mₑ": {"in the ab plane": 0.64, "along c": 4.6}, "hole_density_of_states_mass_mₑ": 1.5, "effective_density_of_valence_states_at_300_K_per_cm3": 4.5e+19, "valence_top_at": "K", "distance_to_the_next_valence_band_eV": 0.04}, "structure": {"cell": {"a": 3.54, "c": 28.406}, "sites": [["W", "1a", 0, 0, 0], ["W", "2h", "1/3", "2/3", 0.2501], ["Mo", "1b", 0, 0, 0.5], ["Te", "2g", 0, 0, 0.1868], ["Te", "2g", 0, 0, 0.3134], ["Te", "2h", "1/3", "2/3", 0.0633], ["Te", "2h", "1/3", "2/3", 0.4368]], "relaxed_in": "r²SCAN+rVV10", "starting_structure": "a calculated one from the Alexandria database"}, "ground_state": {"method": "r²SCAN+rVV10", "program": "dft", "energy_above_hull_meV_per_atom": 23, "magnetic_order": "none"}, "run_times": {"this_property": ["r²SCAN+rVV10 single point with band energies, 5 runs (12 atoms, 162 k-points): from 15 s (bands at 38 k-points) to 75 s (bands at 320 k-points) on 16 vCPUs (AMD EPYC), summing to 3.4 min.", "r²SCAN+rVV10 single point with band energies (12 atoms, 162 k-points, bands at 1 k-point): 24 s on 4 vCPUs (AMD EPYC).", "BoltzTraP2, band interpolation and Boltzmann transport (12 atoms, 8 bands, 249 irreducible k-points): 9 s on 4 vCPUs (AMD EPYC).", "Together these used 57 vCPU-minutes."]}}